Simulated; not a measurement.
{"formula": "CrNiRuRh", "space_group": "Pmmm", "property": "Mössbauer parameters", "of": {"nucleus": "99Ru"}, "method": {"name": "r²SCAN", "program": "dft", "known_error": "In our tests its isomer shifts missed 11 measured ones by 0.06 mm/s on average, of a range of 1.9."}, "notes": ["The parameters are for atoms at rest. Velocities are for the γ ray of 89.4 keV. The coupling is eQVzz, for the excited level's tabulated quadrupole moment Q of +231 mb (Stone, IAEA, INDC(NDS)-0833, 2021).", "The hyperfine field rests on the calculated magnetic order, leaves out its orbital and dipolar parts, which can be as large, and isn't given as a value. In our tests on two oxides, with parallel spins, it was 0.9 and 2.9 times the measured one.", "The isomer shift is against Ru metal, from the density at the nucleus by a straight line that is fitted to the measured shifts of 11 sites. Four of those are complex ions, which we calculated in salts of our own choice. We haven't compared this nucleus's calculated couplings with measured ones.", "The gradients are those of the magnetic state, whose order, uneven filling of the orbitals or slight distortion can give a site a gradient or an asymmetry that the structure's symmetry forbids.", "Where the asymmetry is near 1, the signs and Vzz's axis say little.", "The remaining notes are on the crystal's structure and ground state.", "r²SCAN puts the magnetic metals Cr, Fe and Co too low in energy beside many of their compounds, so one that has been made can seem unstable, most of all where that element is among its competing phases.", "r²SCAN can give a metal moments that are too large, or that the real one lacks, and can choose the wrong order."], "caution": "The crystal's structure or ground state is in some doubt; see the notes after the results.", "values": {"sites": {"Ru": {"isomer_shift_mm_per_s": 0.0, "quadrupole_coupling_mm_per_s": -0.25, "Vzz_1e21_V_per_m2": -3.26, "asymmetry": 0.97, "Vzz_axis": "along c", "contact_hyperfine_field_T": null}}}, "structure": {"cell": {"a": 3.653, "b": 3.735, "c": 3.78}, "sites": [["Cr", "1a", 0, 0, 0], ["Ni", "1g", 0, 0.5, 0.5], ["Ru", "1f", 0.5, 0.5, 0], ["Rh", "1d", 0.5, 0, 0.5]], "relaxed_in": "r²SCAN", "starting_structure": "a calculated one from the Alexandria database"}, "ground_state": {"method": "r²SCAN", "program": "dft", "energy_above_hull_meV_per_atom": 83, "magnetic_order": "ferrimagnetic"}, "notes_on_the_results": {"notes": ["At Ru the calculation gives a contact hyperfine field of −4.7 T, counted as positive along the crystal's net spin moment.", "By Löwdin's projections, Ru's d orbitals hold 7.25 electrons, and dxy + dx²−y² − (dxz + dyz)/2 − dz² is +0.04, with z along the axis of Vzz. These counts move charge from anions to cations, so they compare only between sites with like neighbours, and to about 0.03 electron. A positive imbalance makes Vzz more positive, but uneven p orbitals, which aren't counted, often outweigh it.", "The remaining notes are on the crystal's structure and ground state.", "The ground state leaves out spin–orbit coupling, which is strong on Ru, and can change or remove the moments, and with them the order and any gap."]}, "run_times": {"this_property": ["r²SCAN single point with electric field gradients, 2 runs (4 atoms, spin-polarised): 2.1 min (7,260 k-points) and 4.3 min (19,404 k-points) on 16 vCPUs (Intel Xeon).", "r²SCAN single point (4 atoms, 4,056 k-points, spin-polarised): 77 s on 16 vCPUs (Intel Xeon).", "Together these used 2.1 vCPU-hours."]}}